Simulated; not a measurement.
{"formula": "Sr2LaWO6", "space_group": "P-1", "property": "magnetic ordering temperature, exchange couplings and magnons", "method": {"name": "r²SCAN+U (U = 3 eV on W) fit to collinear orders' energies, with a classical Monte Carlo", "program": "The DFT code and UppASD 6.0.2", "known_error": "On oxides and fluorides with a U it was mostly too low, and came within a quarter of the measured ordering temperature for 7 of 9 in our first test but only 1 of 11 in a second, where it gave 0.1 to 2 times the measured one, and it was far too high for a ferromagnetic iodide."}, "notes": ["The couplings are from the energies of collinear orders, with the relaxed crystal held. 14 runs were made, in cells of up to 40 atoms. The k-meshes have 32 to 36 points.", "The Curie–Weiss temperature is much rougher than an ordering temperature, and can have the wrong sign where couplings compete.", "A coupling's neighbours are the number of such pairs that an atom of its first site has, on average.", "With the same couplings, quantum spins S would have mean-field and Curie–Weiss temperatures (S + 1)/S times as large as these classical ones.", "With a U the couplings and magnons may still be too strong. Classical spins order too low, which can hide that in the temperature.", "An element's sites are numbered as they come in the structure.", "The values leave out spin–orbit coupling.", "The remaining notes are on the crystal's structure and ground state.", "The gap in r²SCAN+U may be too narrow, but a U on Mo or W can also open a gap in a crystal that is really a metal.", "The magnetic orders were compared without spin–orbit coupling, which is strong on W, and can change which is lowest.", "r²SCAN+U can choose the wrong magnetic order, or give one to a crystal that really has none."], "caution": "Some of these results are doubtful; see the notes after them.", "structure": {"cell": {"a": 5.881, "b": 6.056, "c": 8.432, "alpha": 90.45, "beta": 90.82, "gamma": 89.92}, "sites": [["Sr", "2i", 0.011, 0.5451, 0.7623], ["Sr", "2i", 0.4854, 0.055, 0.7606], ["La", "1a", 0, 0, 0], ["La", "1h", 0.5, 0.5, 0.5], ["W", "1b", 0, 0, 0.5], ["W", "1e", 0.5, 0.5, 0], ["O", "2i", 0.1, 0.0364, 0.2844], ["O", "2i", 0.169, 0.264, 0.5606], ["O", "2i", 0.2141, 0.3154, 0.9589], ["O", "2i", 0.265, 0.8239, 0.5506], ["O", "2i", 0.3231, 0.7795, 0.9481], ["O", "2i", 0.4016, 0.5396, 0.2362]], "relaxed_in": "r²SCAN+U (U = 3 eV on W)", "starting_structure": "a calculated one from the Alexandria database"}, "values": {"neel_temperature_K": 13, "mean_field_temperature_K": 20, "curie_weiss_temperature_K": -8.7, "model_keeps_the_order": true, "magnon_bandwidth_meV": 6.8, "mean_spins_with_what_they_induce_μB": {"W2": 2.0}, "chief_couplings": [{"pair": "W2–W2", "distance_Å": 5.88, "neighbours": 2, "spins": "opposed", "J_meV": 0.38}, {"pair": "W2–W2", "distance_Å": 6.06, "neighbours": 2, "spins": "parallel", "J_meV": 0.76}, {"pair": "W2–W2", "distance_Å": 8.43, "neighbours": 2, "spins": "opposed", "J_meV": -1.49}, {"pair": "W2–W2", "distance_Å": 8.43, "neighbours": 2, "spins": "opposed", "J_meV": -0.76}]}, "ground_state": {"method": "r²SCAN+U", "program": "dft", "energy_above_hull_meV_per_atom": 84, "magnetic_order": "antiferromagnetic"}, "notes_on_the_results": {"notes": ["They are fitted to E = −Σ J e·e over pairs of unit vectors, so a positive J favours parallel spins. There are 4 couplings, out to 8.4 Å, which take in those of longer bonds. The fit has no separate term for one bond within that reach, at 8.45 Å, so its coupling is either missing or taken in by others. The fit misses the energies by 0.05 meV per spin, where those energies span 6.1 meV per spin.", "All of one atom's couplings add up to: W2 +5.26 meV. In such a sum each counts as positive where it favours this order. In the model, parallel spins lie 3.8 meV per spin above this order, with the structure held.", "In the model this order is stable against every small turn, so no spiral, canting or other order lies lower.", "The order's stiffness depends on distant couplings, which stand in for all longer ones, so the Monte Carlo's figure is rough.", "The magnons are from linear spin-wave theory without anisotropy, and long waves travel at 4.5 km/s in the fastest direction and 0.72 in the slowest. But the long waves depend too much on distant couplings for that to be given as a value.", "The remaining notes are on the crystal's structure and ground state.", "The lowest calculated mixture of competing phases rests on the fitted energy of W, with which that metal's compounds are usually off by 0.1 eV for each of its atoms, and seldom by over 0.3. Alloys and other metal-rich compounds of W are left out in r²SCAN+U, and one of them might lower the mixture.", "The ground state's band edges weren't searched for again with spin–orbit coupling, so its gap with that may be too wide."]}, "run_times": {"this_property": ["r²SCAN+U single point, 14 runs (40 atoms, spin-polarised): from 29 s to 55 s (both of those: 36 k-points) on 16 vCPUs (AMD EPYC), summing to 9.5 min.", "UppASD, classical Heisenberg Monte Carlo temperature scan with the model's ground state and spin waves (2 spins and 8 couplings per cell, supercells of some thousands of spins): 26 s on 16 vCPUs (AMD EPYC).", "Together these used 2.6 vCPU-hours."]}}